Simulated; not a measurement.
{"formula": "YOs2", "space_group": "P6_3/mmc", "property": "relaxed structure and ground state", "method": {"name": "revPBE", "program": "dft", "in_general": "The crystal is relaxed with density functional theory in a plane-wave PAW code, using revPBE, a GGA functional, with spin. DFT starts from a learned potential's guess (PET-MAD or PET-OMat) where that lies near the starting structure, and from the starting structure too where the guess goes far. A few collinear magnetic orders are tried wherever a moment survives, and the relaxation keeps the starting symmetry unless such an order lowers it. All this is at 0 K, for perfectly ordered crystals, without zero-point energy, spin–orbit coupling, a Hubbard U or long-range dispersion forces."}, "values": {"volume_Å3_per_atom": 18.3, "density_g_per_cm3": 14.19, "formation_energy_eV_per_atom": -0.292, "band_gap_eV": 0.0, "magnetic_order": "none"}, "structure": {"cell": {"a": 5.335, "c": 8.911}, "sites": [["Y", "4f", "1/3", "2/3", 0.0657], ["Os", "2a", 0, 0, 0], ["Os", "6h", 0.8284, 0.6568, 0.25]], "relaxed_in": "revPBE", "starting_structure": "a calculated one from the Materials Project", "before_relaxation": {"space_group": "P6_3/mmc", "cell": {"a": 5.278, "c": 8.931}, "sites": [["Y", "4f", "1/3", "2/3", 0.0657], ["Os", "2a", 0, 0, 0], ["Os", "6h", 0.8288, 0.6576, 0.25]]}}, "notes_on_the_results": {"notes": ["Relaxed YOs₂: space group P6_3/mmc, 12 atoms in the primitive cell, 18.30 Å³ per atom, 14.19 g/cm³", "Neighbours: Y has 12 Os (6 at 3.13, 3 at 3.14 and 3 at 3.19 Å) and 4 Y (1 at 3.28 and 3 at 3.30 Å). Os1 has 6 Os at 2.73 Å and 6 Y at 3.14 Å [icosahedron]. Os2 has 6 Os (2 at 2.59, 2 at 2.73 and 2 at 2.75 Å) and 6 Y (4 at 3.13 and 2 at 3.19 Å) [icosahedron].", "Formation energy: −0.292 eV per atom, from hcp Y (space group P6_3/mmc) and hcp Os (space group P6_3/mmc).", "Magnetism: no moments. No lower state came from starting with parallel or opposed spins.", "Band gap (revPBE): none, so it is a metal. The density of states at the Fermi level, averaged over about 0.1 eV, is 1.13 per eV per atom."]}, "run_times": {"this_calculation": ["revPBE single point, 16 runs (12 atoms): from 5 s (192 k-points, light settings) to 40 s (196 k-points, spin-polarised, light settings) on 4 vCPUs, summing to 4.6 min.", "revPBE single point, 3 runs (spin-polarised, light settings): from 13 s (24 atoms, 96 k-points) to 19 s (12 atoms, 196 k-points) on 16 vCPUs, summing to 46 s.", "revPBE relaxation (12 atoms, 245 k-points, 6 steps): 26 s on 4 vCPUs (AMD EPYC).", "revPBE relaxation (12 atoms, 600 k-points, 6 steps): 15 s on 16 vCPUs (Intel Xeon).", "revPBE single point with band energies (12 atoms, 320 k-points, bands at 95 k-points): 40 s on 4 vCPUs (Intel Xeon).", "Together these used 39 vCPU-minutes."]}}